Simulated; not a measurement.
{"formula": "MnCu8Zn2", "space_group": "P-1", "property": "magnetic moments under pressure", "method": {"name": "r²SCAN, from cells of slightly less and more volume with the shape and atoms relaxed, at 0 K", "program": "dft", "known_error": "In our tests of r²SCAN on three strongly magnetic metals, the net moment's fall with pressure was within 12% of the measured one in two of them, but three times too small in YFe₂, and in 29 crystals whose d ln m/d ln V was 1 or more, another meta-GGA found no magnetic order in half, and typically differed by a factor of two in the rest."}, "notes": ["The remaining notes are on the crystal's structure and ground state.", "r²SCAN can give a metal moments that are too large, or that the real one lacks, and can choose the wrong order."], "structure": {"cell": {"a": 4.475, "b": 4.454, "c": 6.798, "alpha": 90.53, "beta": 96.47, "gamma": 98.94}, "sites": [["Mn", "1a", 0, 0, 0], ["Cu", "2i", 0.0957, 0.1784, 0.3673], ["Cu", "2i", 0.2782, 0.5444, 0.0931], ["Cu", "2i", 0.3659, 0.7295, 0.4538], ["Cu", "2i", 0.4537, 0.9137, 0.8148], ["Zn", "2i", 0.1819, 0.3766, 0.7241]], "relaxed_in": "r²SCAN", "starting_structure": "a calculated one from the Alexandria database"}, "values": {"log_moment_slope_with_log_volume": 0.36, "hydrostatic_bulk_modulus_GPa": 142}, "ground_state": {"method": "r²SCAN", "program": "dft", "energy_above_hull_meV_per_atom": 19, "magnetic_order": "antiferromagnetic"}, "notes_on_the_results": {"notes": ["With 2% less and more volume (steps of 0.02 in ln V), and the shape and atoms relaxed, in the same magnetic order, the pressure changes by +2.98 and −2.70 GPa, which is a bulk modulus of 142 GPa. Each 1% of volume changes a by 0.34%, b by 0.33% and c by 0.33%, and the angles too.", "The integral of the spin density's size, which is 0.43 μB per atom, changes by −0.74% when squeezed and by +0.70% when stretched, so d ln m/d ln V is 0.36."]}, "run_times": {"this_property": ["r²SCAN relaxation in a fixed cell, 11 runs (22 atoms, 360 k-points, spin-polarised): from 86 s to 3.3 min (both of those: 1 step) on 16 vCPUs (Intel Xeon), summing to 29 min."]}}